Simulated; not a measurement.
{"formula": "K2WO4", "space_group": "C2/m", "property": "phonon spectrum", "method": {"name": "harmonic phonons by finite displacements in r²SCAN", "program": "Our DFT code for the forces and phonopy 4.13 for the interpolation, with our own scripts for the force constants and sums", "known_error": "In our tests of r²SCAN, 11 of 136 crystals with a measured structure had an imaginary mode, and in 7 crystals whose lowest mode was at 20i to 73i cm⁻¹, VASP's lay within 9 cm⁻¹ of it."}, "notes": ["The LO–TO splitting is from Born charges and ε∞ found by perturbation theory in our DFT code with r²SCAN.", "The zone's boundary is listed only where a wave doubles the cell.", "A negative frequency is an imaginary one.", "Wavevectors q are in the reciprocal axes of the conventional cell.", "The values leave out spin–orbit coupling.", "The remaining notes are on the crystal's structure and ground state.", "In a wide-gap oxide of Ti, V, Nb, Ta, Mo or W, the gap in r²SCAN is typically 0 to 15% below the measured edge of absorption, by our tests."], "caution": "Some of these results are doubtful; see the notes after them.", "structure": {"cell": {"a": 12.377, "b": 6.088, "c": 7.536, "beta": 115.78}, "sites": [["K", "4i", 0.0084, 0, 0.2337], ["K", "4i", 0.3448, 0, 0.2528], ["W", "4i", 0.3244, 0, 0.774], ["O", "4i", 0.1674, 0, 0.6158], ["O", "4i", 0.4125, 0, 0.6394], ["O", "8j", 0.1424, 0.2615, 0.0749]], "relaxed_in": "r²SCAN", "starting_structure": "a measured one from the Crystallography Open Database"}, "values": {"has_imaginary_modes": null, "highest_frequency_cm-1": 943, "optical_frequencies_at_gamma_cm-1": [36, 50, 51, 61, 70, 73, 91, 98, 105, 114, 121, 125, 127, 135, 137, 147, 155, 164, 167, 168, 175, 292, 308, 316, 317, 324, 328, 332, 337, 357, 359, 831, 832, 832, 834, 840, 859, 941, 942], "frequencies_at_zone_boundary_cm-1": {"q = (1, 0, 1/2)": [-13, 32, 51, 53, 57, 71, 73, 76, 79, 80, 96, 99, 112, 120, 125, 137, 139, 144, 146, 156, 159, 161, 177, 178, 292, 308, 309, 324, 325, 336, 338, 343, 349, 360, 822, 823, 843, 845, 850, 897, 940, 943], "q = (1, 0, 0)": [14, 38, 51, 52, 56, 64, 69, 75, 86, 91, 96, 110, 114, 120, 125, 126, 135, 140, 149, 154, 155, 156, 172, 179, 297, 317, 317, 322, 331, 332, 335, 339, 353, 354, 822, 822, 843, 851, 854, 892, 941, 941], "q = (0, 0, 1/2)": [21, 22, 29, 42, 50, 62, 81, 81, 82, 99, 101, 109, 121, 121, 122, 127, 141, 143, 146, 155, 156, 158, 168, 181, 296, 310, 314, 327, 331, 332, 333, 337, 349, 356, 830, 832, 832, 839, 872, 884, 940, 942], "q = (1/2, 1/2, 0)": [35, 46, 49, 53, 58, 65, 76, 84, 86, 98, 110, 112, 114, 121, 130, 134, 136, 144, 150, 158, 159, 160, 169, 175, 299, 307, 310, 316, 322, 330, 337, 340, 352, 354, 833, 834, 841, 845, 856, 889, 939, 940], "q = (1/2, 1/2, 1/2)": [48, 50, 54, 58, 66, 78, 85, 88, 89, 95, 106, 113, 119, 121, 123, 131, 134, 140, 145, 155, 160, 160, 170, 177, 299, 312, 314, 318, 323, 327, 337, 337, 347, 351, 828, 829, 850, 852, 854, 884, 940, 940]}, "dispersion_cm-1": {"(ζ, 0, 0)": {"ζ = 0": [0, 0, 0, 36, 50, 51, 61, 69, 73, 91, 98, 105, 114, 121, 127, 129, 135, 147, 151, 159, 167, 168, 175, 176, 292, 311, 317, 324, 328, 332, 333, 337, 357, 359, 831, 832, 832, 838, 859, 893, 941, 942], "ζ = 1/6*": [-2, 10, 18, 36, 49, 52, 62, 70, 74, 91, 99, 104, 114, 121, 125, 131, 136, 148, 150, 160, 166, 167, 173, 177, 292, 311, 317, 324, 327, 332, 335, 337, 354, 360, 830, 830, 835, 839, 858, 893, 941, 941], "ζ = 1/2*": [10, 31, 34, 48, 50, 60, 69, 69, 76, 90, 96, 106, 116, 120, 121, 129, 142, 144, 152, 155, 160, 163, 171, 179, 294, 314, 316, 324, 326, 332, 338, 343, 346, 360, 825, 826, 839, 845, 857, 893, 941, 942], "ζ = 1": [14, 38, 51, 52, 56, 64, 69, 75, 86, 91, 96, 110, 114, 120, 125, 126, 135, 140, 149, 154, 155, 156, 172, 179, 297, 317, 317, 322, 331, 332, 335, 339, 353, 354, 822, 822, 843, 851, 854, 892, 941, 941]}, "(0, ζ, 0)": {"ζ = 0": [0, 0, 0, 36, 50, 61, 69, 70, 73, 91, 98, 105, 114, 125, 127, 135, 137, 147, 155, 161, 164, 168, 169, 175, 301, 308, 316, 317, 324, 328, 332, 340, 357, 359, 831, 832, 834, 840, 859, 890, 941, 942], "ζ = 1/2*": [31, 40, 52, 56, 62, 72, 74, 75, 80, 102, 108, 109, 118, 120, 130, 134, 142, 145, 149, 155, 157, 164, 169, 175, 298, 307, 310, 318, 320, 327, 336, 347, 349, 353, 829, 834, 842, 850, 854, 889, 940, 940], "ζ = 1": [14, 38, 51, 52, 56, 64, 69, 75, 86, 91, 96, 110, 114, 120, 125, 126, 135, 140, 149, 154, 155, 156, 172, 179, 297, 317, 317, 322, 331, 332, 335, 339, 353, 354, 822, 822, 843, 851, 854, 892, 941, 941]}, "(0, 0, ζ)": {"ζ = 0": [0, 0, 0, 36, 50, 51, 61, 69, 73, 91, 99, 105, 114, 121, 126, 127, 135, 140, 147, 163, 167, 168, 175, 180, 292, 316, 317, 324, 328, 331, 332, 337, 357, 359, 831, 832, 832, 839, 859, 892, 941, 942], "ζ = 1/4*": [8, 17, 37, 42, 46, 52, 67, 75, 78, 96, 104, 108, 111, 122, 122, 128, 139, 140, 148, 162, 163, 164, 170, 179, 293, 314, 314, 327, 328, 331, 333, 336, 353, 357, 831, 832, 832, 839, 864, 889, 940, 942], "ζ = 1/2": [21, 22, 29, 42, 50, 62, 81, 81, 82, 99, 101, 109, 121, 121, 122, 127, 141, 143, 146, 155, 156, 158, 168, 181, 296, 310, 314, 327, 331, 332, 333, 337, 349, 356, 830, 832, 832, 839, 872, 884, 940, 942]}}, "density_of_states": {"bin_width_cm-1": 50, "percent_of_modes": [6, 19, 20, 12, 0, 2, 19, 3, 0, 0, 0, 0, 0, 0, 0, 0, 9, 5, 5], "percent_imaginary": "<0.1"}, "mean_frequency_cm-1": null, "zero_point_energy_meV_per_atom": null, "vibrational_entropy_J_per_K_mol_atoms": null, "isochoric_heat_capacity_J_per_K_mol_atoms": null}, "measured": ["Measured: highest zone-centre phonon 927 cm⁻¹ (powder, Raman spectroscopy)."], "ground_state": {"method": "r²SCAN", "program": "our DFT code", "energy_above_hull_meV_per_atom": 0, "magnetic_order": "none"}, "notes_on_the_results": {"notes": ["The force constants are from frozen waves at 6 distinct wavevectors, on a superlattice that is at least 12 Å across. One more wave was calculated, where the interpolation was imaginary.", "It isn't settled whether any mode is imaginary. The lowest calculated mode is 13i cm⁻¹ at q = (1, 0, 1/2). That mode's stiffness is within the calculation's noise of zero. It has 64% of its kinetic energy on O and 30% on K. O moves furthest.", "The optical frequencies at Γ are without the shift of the longitudinal modes, which takes none above the highest.", "The sums over the modes don't count as values, since they need every mode to be real, which is in doubt. With every imaginary mode taken as a real one of the same size, the sums over the zone give a mean frequency of 306 cm⁻¹, a zero-point energy of 56.8 meV per atom, and at 298 K an entropy of 29.5 and a heat capacity of 20.0 J/(K·mol of atoms). The lowest gap in the spectrum runs from 187 to 292 cm⁻¹.", "The dispersion's lines are in the reciprocal axes of the conventional cell, and run from Γ up to the wave that doubles the primitive cell. A point with * is interpolated, which is least sure for the lowest branches, and can make a real mode imaginary. At ζ = 0 the longitudinal modes have their shift for that direction. Here the interpolation may well make the lowest modes too soft."]}, "run_times": {"this_property": ["Our DFT code, r²SCAN single point, 98 runs: from 8 s (14 atoms, 48 k-points) to 3.0 min (70 atoms, 12 k-points) on 4 vCPUs, summing to 58 min.", "Our DFT code, r²SCAN single point, 24 runs: from 12 s (28 atoms, 24 k-points) to 40 s (70 atoms, 12 k-points) on 16 vCPUs, summing to 7.8 min.", "Our DFT code, r²SCAN DFPT permittivity and Born charges with their ground state (14 atoms, 36 k-points, further k-points of its own for the field's response): 11 s on 16 vCPUs (AMD EPYC).", "phonopy, phonon spectrum and thermal properties from given force constants (14 atoms): 16 s on 4 vCPUs (Intel Xeon).", "phonopy, phonon density of states from given force constants (14 atoms): 3 s on 4 vCPUs (AMD EPYC).", "phonopy, phonon dispersion from given force constants (14 atoms): 1 s on 4 vCPUs (Intel Xeon).", "Together these used 6.0 vCPU-hours."]}}